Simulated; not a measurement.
{"formula": "WTcTe4", "space_group": "P1", "property": "band gap", "method": {"name": "HSE06, without phonons or spin–orbit coupling, but for the values that name the coupling", "program": "dft", "known_error": "In our tests on 27 semiconductors to which it gave under 1 eV, HSE06 missed the measured gap by 0.2 eV on average."}, "notes": ["The change that spin–orbit coupling makes to the gap is from HSE06 made self-consistent with it.", "Coordinates of k are in the reciprocal axes of the conventional cell."], "caution": "Some of these results are doubtful; see the notes after them.", "structure": {"cell": {"a": 6.316, "b": 6.935, "c": 7.495, "alpha": 103.51, "beta": 101.74, "gamma": 90}, "sites": [["W", "1a", 0, 0, 0], ["W", "1a", 0.0027, 0.5002, 0.0027], ["Tc", "1a", 0.3801, 0.2867, 0.0202], ["Tc", "1a", 0.3799, 0.7226, 0.019], ["Te", "1a", 0.0434, 0.6801, 0.7292], ["Te", "1a", 0.0461, 0.1827, 0.7291], ["Te", "1a", 0.3295, 0.5774, 0.304], ["Te", "1a", 0.3436, 0.068, 0.2723], ["Te", "1a", 0.5539, 0.955, 0.8218], ["Te", "1a", 0.5681, 0.4475, 0.796], ["Te", "1a", 0.8054, 0.3091, 0.2178], ["Te", "1a", 0.805, 0.7999, 0.2175]], "relaxed_in": "r²SCAN+rVV10", "starting_structure": "a calculated one from the Alexandria database"}, "values": {"band_gap_eV": 0.1, "gap_type": "indirect", "valence_top_at": "zone-boundary point k = (0, 0, 0.5)", "conduction_bottom_at": "zone-boundary point k = (0.5, 0, −0.5)", "least_direct_gap_eV": 0.31, "least_direct_gap_at": "zone-boundary point k = (0, 0, 0.5)", "band_gap_with_spin_orbit_eV": 0.06, "least_direct_gap_with_spin_orbit_eV": 0.29}, "ground_state": {"method": "r²SCAN+rVV10", "program": "dft", "energy_above_hull_meV_per_atom": 9, "band_gap_eV": 0.0, "band_gap_with_spin_orbit_eV": 0.0, "magnetic_order": "none"}, "notes_on_the_results": {"notes": ["In so narrow a gap the coupling may have inverted the bands, which this calculation doesn't check.", "The remaining notes are on the crystal's structure and ground state.", "The crystal's relaxation began in space group Cm with 6 atoms in the primitive cell, and didn't keep that symmetry.", "The ground state's bands, in r²SCAN+rVV10, touch or overlap only slightly, and that functional can close a real gap.", "Spin–orbit coupling takes the ground state's density of states at the Fermi level from 0.05 to 0.07 per eV per atom. The coupling's change in the states at the Fermi level is only rough, above all near a band's edge, since its tetrahedra aren't corrected for the bands' curvature. The states vary steeply with energy near the Fermi level, so their average can be far from the density at that level itself."]}, "run_times": {"this_property": ["HSE06 single point with band energies, 2 runs (12 atoms, 54 k-points): 57 s (bands at 9 k-points) and 89 s (bands at 7 k-points) on 32 vCPUs (Intel Xeon).", "HSE06 single point with band energies, 5 runs (12 atoms): from 44 s (18 k-points, bands at 7 k-points) to 2.6 min (36 k-points, bands at 7 k-points) on 16 vCPUs (Intel Xeon), summing to 8.1 min.", "HSE06 single point (12 atoms, 54 k-points): 8.3 min on 32 vCPUs (Intel Xeon).", "HSE06 single point, 2 runs (12 atoms): 2.0 min (18 k-points) and 4.2 min (36 k-points) on 16 vCPUs (Intel Xeon).", "HSE06+SOC single point with band energies, 6 runs (12 atoms, 36 k-points): from 8.8 min (bands at 2 k-points) to 24 min (bands at 7 k-points) on 32 vCPUs (Intel Xeon), summing to 1.7 h.", "Together these used 65 vCPU-hours."]}}